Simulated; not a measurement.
{"formula": "GdYAsI2", "space_group": "P3m1", "property": "relaxed structure and formation energy", "method": {"name": "r²SCAN+rVV10", "program": "our DFT code", "known_error": "On layered crystals in our tests, it missed measured formation enthalpies by 0.08 eV per atom and volumes by 1.9% on average. Its competing phases and elements may have used any of our builds. Put on one zero, their energies agreed within 0.13 meV per atom in nine of ten, but about one magnetic run in fifty ended in another state."}, "notes": ["A learned potential took the relaxation's first steps, and DFT finished it. No distortion of lower symmetry was looked for, except any that an order of spins or orbitals brings, so the crystal may be unstable against one.", "The values with spin–orbit coupling rest on a further run, with no atom moved and the spins started along c. All the others leave it out. In our tests on six compounds, our DFT code and VASP differed by 0.01 eV per atom on average in the coupling's effect on the formation energy.", "The hull is built from a list of measured and predicted phases of these elements, in the same method. Most of those were relaxed by a learned potential and then loosely by DFT, which in a few left the potential's cell as it was.", "In our tests the cohesive energies of 22 transition metals missed by 0.4 eV per atom on average, and a compound carries its elements' errors in proportion.", "The states at the Fermi level are averaged over about 0.1 eV.", "A label such as I1 counts that element's sites, in the structure's order.", "Our list of phases has no other structure of this formula, so none was compared.", "Without a U, r²SCAN+rVV10 can turn an insulating oxide or halide with moments into a metal."], "caution": "Some of these results are doubtful; see the notes after them.", "structure": {"cell": {"a": 4.171, "c": 10.606}, "sites": [["Gd", "1a", 0, 0, 0], ["Y", "1b", "1/3", "2/3", 0.2919], ["As", "1c", "2/3", "1/3", 0.1484], ["I", "1a", 0, 0, 0.4811], ["I", "1b", "1/3", "2/3", 0.8084]], "relaxed_in": "r²SCAN+rVV10", "before_relaxation": {"source": "a calculated one from the Open Quantum Materials Database", "space_group": "P3m1", "cell": {"a": 4.196, "c": 10.945}, "sites": [["Gd", "1a", 0, 0, 0], ["Y", "1b", "1/3", "2/3", 0.2833], ["As", "1c", "2/3", "1/3", 0.1433], ["I", "1a", 0, 0, 0.4674], ["I", "1b", "1/3", "2/3", 0.8139]]}}, "values": {"formation_energy_eV_per_atom": -1.709, "energy_above_hull_meV_per_atom": 0, "cohesive_energy_eV_per_atom": 4.63, "band_gap_eV": 0.0, "states_at_fermi_level_per_eV_per_atom": 0.26, "unenhanced_sommerfeld_coefficient_mJ_per_K2_per_mol_of_atoms": 0.62, "density_g_per_cm3": 5.97, "volume_Å3_per_atom": 31.96, "magnetic_order": "antiferromagnetic", "kind_of_order_is_decided_in_this_method": true, "net_moment_μB_per_formula_unit": 0.0, "formation_energy_with_spin_orbit_eV_per_atom": -1.699, "band_gap_with_spin_orbit_eV": 0.0, "states_at_fermi_level_with_spin_orbit_per_eV_per_atom": 0.26, "dimensions_of_bonding": 2, "is_polar": true, "nearest_neighbours_Å": {"Y–As": 2.85, "Gd–As": 2.88, "Y–I": 3.13, "Gd–I": 3.15}, "neighbours": {"Gd": "3 As at 2.88 Å and 3 I at 3.15 Å [GdAs₃I₃ octahedron, angles 83 to 93°]", "Y": "3 As at 2.85 Å and 3 I at 3.13 Å [YAs₃I₃ octahedron, angles 83 to 94°]", "As": "3 Y at 2.85 Å and 3 Gd at 2.88 Å", "I1": "3 Y at 3.13 Å", "I2": "3 Gd at 3.15 Å"}, "shortest_distances_of_other_pairs_Å": {"Gd–Y": 3.92}, "lowest_mixture_of_other_formulas": [{"formula": "Gd2AsI2", "space_group": "P-3m1", "share_of_atoms": 0.5, "formation_energy_eV_per_atom": -1.69, "structure_is_by_analogy": true}, {"formula": "Y2AsI2", "space_group": "P-3m1", "share_of_atoms": 0.5, "formation_energy_eV_per_atom": -1.726, "structure_is_by_analogy": true}], "energy_above_that_mixture_meV_per_atom": -1}, "notes_on_the_results": {"notes": ["Through its 3 As and 3 I, Gd shares edges with 6 Gd and 3 Y, and corners with 3 Y. Through its 3 As and 3 I, Y shares edges with 3 Gd and 6 Y, and corners with 3 Gd.", "The strongest bonds, judged by their lengths, form layers, and the shortest contact between those is I–I at 4.22 Å.", "The formation energy is relative to ferromagnetic hcp Gd, hcp Y (ferromagnetic in r²SCAN+rVV10, unlike the real metal; the moments lower that metal by about 40 meV per Y atom), grey As and solid I₂.", "A non-collinear magnetic order, of which none was calculated, is likely to be lower.", "Its electrons could fill whole bands, but these overlap the next by at least 1.00 eV.", "r²SCAN+rVV10 can choose the wrong magnetic order in a metal."]}, "run_times": {"relaxation_and_ground_state": ["The learned potential PET-OMat, first guess at the structure, which DFT may not use (5 atoms): 9 s on 4 vCPUs (AMD EPYC).", "Our DFT code, r²SCAN+rVV10 single point, 3 runs (5 atoms, spin-polarised): from 25 s (72 k-points) to 45 s (576 k-points, light settings) on 4 vCPUs (Intel Xeon), summing to 1.7 min.", "Our DFT code, r²SCAN+rVV10 single point, 5 runs (spin-polarised, light settings): from 21 s (10 atoms, 200 k-points) to 2.2 min (20 atoms, 144 k-points) on 16 vCPUs (Intel Xeon), summing to 5.4 min.", "Our DFT code, r²SCAN+rVV10 relaxation, 4 runs (spin-polarised): from 21 s (5 atoms, 243 k-points, 7 steps) to 4.2 min (20 atoms, 144 k-points, 5 steps) on 16 vCPUs (Intel Xeon), summing to 6.7 min.", "Our DFT code, r²SCAN+rVV10 single point with band energies (20 atoms, 144 k-points, bands at 114 k-points, spin-polarised): 6.1 min on 16 vCPUs (Intel Xeon).", "Our DFT code, r²SCAN+rVV10 single point with density of states (20 atoms, 36 k-points, 288-point k-mesh for the density of states, spin-polarised): 1.8 min on 16 vCPUs (Intel Xeon).", "Our DFT code, r²SCAN+rVV10+SOC single point with density of states (20 atoms, 36 k-points, 288-point k-mesh for the density of states): 3.7 min on 16 vCPUs (Intel Xeon).", "Together these used 6.4 vCPU-hours."]}}